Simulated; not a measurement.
{"formula": "La6FeSn2", "space_group": "Fm-3m", "property": "orbital make-up of the electronic states", "method": {"name": "r²SCAN, with Löwdin's projections of the states", "program": "our DFT code", "known_error": "In our tests on 61 crystals, our DFT code and VASP agreed within 0.05 eV on a centre and 1 point on a share nine times in ten, but another choice of orbitals often changes a share by 10 to 60% of itself, and typically moves a centre by 0.1 eV, or by 0.3 for an early metal's d and 0.7 for a metal's p."}, "notes": ["Our DFT code projects the states on free atoms' orbitals, made orthogonal by Löwdin's method, and our own script averages over energy, so counts and shares are approximate.", "A shell's centre is the mean energy of the middle 80% of its filled states, over all its element's atoms, and its marks are the means around their 10% and 90% points. Its count includes its share of the bonds, so a formally empty shell has one too.", "Energies are from the Fermi level, and states are counted down to −12 eV, or −17 for La 5d, Sn 5s and Sn 5p. A shell may have gaps between its marks, so its centre is a mean and needn't be a level. Weight in a distant band can pull a mark far out, and the centre too.", "Densities of states are of both spins, and are converged to about 5%, except beside narrow peaks and in dips. Those at the Fermi level are averaged over about 0.1 eV, so beside a steep edge they take in its tail.", "The rest of the states lies in shells that aren't named, such as most elements' outer s, or in no orbital, as between the atoms. Most metals' empty p shells aren't projected on, so their neighbours' counts and shares take in part of that weight.", "The d shell of La is wide enough to take in part of the neighbours' states, so its weight in the filled states and at the Fermi level can be too high.", "The f shell of La is empty in the free atom, so its count is mixed in from other states, and its weight in the filled states and at the Fermi level depends much on the projection.", "These states are calculated without spin–orbit coupling, which would split Sn 5p.", "The remaining notes are on the crystal's structure and ground state.", "r²SCAN puts the magnetic metals Cr, Fe and Co too low in energy beside many of their compounds, so one that has been made can seem unstable, most of all where that element is among its competing phases."], "structure": {"cell": {"a": 10.358}, "sites": [["La", "24e", 0.2511, 0, 0], ["Fe", "4a", 0, 0, 0], ["Sn", "8c", 0.25, 0.25, 0.25]], "relaxed_in": "r²SCAN", "starting_structure": "a calculated one from the Alexandria database"}, "values": {"filled_shells": {"La 5d": {"electrons_per_atom": 2.2, "centre_eV": -1.6, "lower_mark_eV": -3.6, "upper_mark_eV": -0.3}, "La 4f": {"electrons_per_atom": 0.2, "centre_eV": -1.34, "lower_mark_eV": -2.4, "upper_mark_eV": -0.2}, "Fe 3d": {"electrons_per_atom": 6.9, "centre_eV": -1.99, "lower_mark_eV": -2.5, "upper_mark_eV": -1.3}, "Sn 5s": {"electrons_per_atom": 1.4, "centre_eV": -6.94, "lower_mark_eV": -7.2, "upper_mark_eV": -6.7}, "Sn 5p": {"electrons_per_atom": 3.0, "centre_eV": -1.66, "lower_mark_eV": -2.5, "upper_mark_eV": -0.9}}, "states_at_the_fermi_level_per_eV_per_atom": 0.66, "mean_states_per_eV_per_atom_in_ranges_from_the_fermi_level": {"−1.5 to 0 eV": 0.8, "−0.3 to 0 eV": 0.77, "0 to 0.3 eV": 0.62, "0 to 1.5 eV": 1.25}, "shares_at_the_fermi_level_percent": {"La 5d": 75, "La 4f": 8, "Sn 5p": 4, "Fe 3d": 3, "the rest": 10}, "states_at_the_fermi_level_per_eV_per_atom_of_its_element": {"La 5d": 0.74, "La 4f": 0.08, "Fe 3d": 0.2, "Sn 5s": 0.002, "Sn 5p": 0.11}}, "ground_state": {"method": "r²SCAN", "program": "our DFT code", "energy_above_hull_meV_per_atom": 30, "magnetic_order": "none"}, "notes_on_the_results": {"notes": ["Within 1.5 eV of the Fermi level the density of states, per eV and atom and averaged over about 0.1 eV, is highest (1.90) at +0.85 eV. Within 1.5 eV of the Fermi level it is lowest (0.47) at −0.70 eV."]}, "run_times": {"this_property": ["Our DFT code, r²SCAN single point with density of states (9 atoms, 6×6×6 k-mesh, 11×11×11 k-mesh for the density of states): 47 s on 4 vCPUs (AMD EPYC)."]}}